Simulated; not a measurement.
{"formula": "SrAu2SiTe4", "space_group": "I222", "property": "band gap", "method": {"name": "HSE06, without phonons or spin–orbit coupling, but for the values that name the coupling", "program": "dft"}, "notes": ["The change that spin–orbit coupling makes to the gap is from HSE06 made self-consistent with it.", "Coordinates of k are in the reciprocal axes of the conventional cell.", "The remaining notes are on the crystal's structure and ground state.", "The ground state's two gaps alone don't show whether spin–orbit coupling has inverted the bands."], "caution": "Some of these results are doubtful; see the notes after them.", "structure": {"cell": {"a": 7.181, "b": 8.289, "c": 8.372}, "sites": [["Sr", "2a", 0, 0, 0], ["Au", "4h", 0.5, 0.3236, 0], ["Si", "2d", 0, 0.5, 0], ["Te", "8k", 0.2019, 0.3261, 0.1796]], "relaxed_in": "r²SCAN+rVV10", "starting_structure": "a calculated one from the Alexandria database"}, "values": {"band_gap_eV": 0.47, "gap_type": "direct", "valence_top_at": "zone-boundary point k = (0, 0, 1)", "conduction_bottom_at": "zone-boundary point k = (0, 0, 1)", "least_direct_gap_eV": 0.47, "band_gap_with_spin_orbit_eV": 0.45, "least_direct_gap_with_spin_orbit_eV": 0.45}, "ground_state": {"method": "r²SCAN+rVV10", "program": "dft", "energy_above_hull_meV_per_atom": 60, "band_gap_eV": 0.2, "band_gap_with_spin_orbit_eV": 0.18, "magnetic_order": "none"}, "notes_on_the_results": {"notes": ["In so narrow a gap the coupling may have inverted the bands, which this calculation doesn't check."], "on_the_method": {"known_error": "In our tests on 27 semiconductors to which it gave under 1 eV, HSE06 missed the measured gap by 0.2 eV on average."}}, "run_times": {"this_property": ["HSE06 single point (8 atoms, 4×4×4 k-mesh): 23 s on 16 vCPUs (AMD EPYC).", "HSE06 single point with band energies, 3 runs (8 atoms): from 27 s (45 k-points, bands at 1 k-point) to 51 s (4×4×4 k-mesh, bands at 4 k-points) on 16 vCPUs (AMD EPYC), summing to 1.8 min.", "HSE06+SOC single point with band energies, 2 runs (8 atoms, 45 k-points): 3.3 min (bands at 4 k-points) and 3.8 min (bands at 2 k-points) on 32 vCPUs (AMD EPYC).", "Together these used 4.4 vCPU-hours."]}}